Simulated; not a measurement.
{"formula": "MnInSn2Se4", "space_group": "P2/m", "property": "electric field gradients and quadrupole couplings", "method": {"name": "r²SCAN+rVV10", "program": "dft", "known_error": "In our tests on 74 crystals, none a known magnet or with a U, 83 quadrupole couplings lay typically 10% from the measured ones, but small ones can be far off, and in four salts with nearly degenerate d orbitals Fe's Mössbauer splittings were mostly 1.6 to 3 times too large."}, "notes": ["The gradients are for atoms at rest. Vzz is the tensor's principal value of largest size. A coupling is the size of eQVzz/h, for the isotope's tabulated quadrupole moment Q (Stone, IAEA, INDC(NDS)-0833, 2021). A site's number counts its element's sites in the structure's order.", "Spin–orbit coupling is left out, which can move the gradients at and beside In and Sn. In our tests it moved some heavy elements' by next to nothing, and Bi's in Bi₂Se₃ by over half.", "The gradients are those of the magnetic state, whose order, uneven filling of the orbitals or slight distortion can give a site a gradient or an asymmetry that the structure's symmetry forbids. Where it makes a site's atoms differ, the largest is given. An NQR line leaves out the hyperfine field of that order, which would split it.", "The remaining notes are on the crystal's structure and ground state.", "Without a U, r²SCAN+rVV10 can turn an insulating sulfide or selenide with moments into a metal, as r²SCAN did GaV₄S₈ in our tests, though most such metals had no gap in HSE06 either.", "r²SCAN+rVV10 can give a metal moments that are too large, or that the real one lacks, and can choose the wrong order."], "caution": "Some of these results are doubtful; see the notes after them.", "structure": {"cell": {"a": 7.136, "b": 4.065, "c": 7.159, "beta": 109.15}, "sites": [["Mn", "1a", 0, 0, 0], ["In", "1f", 0, 0.5, 0.5], ["Sn", "1e", 0.5, 0.5, 0], ["Sn", "1g", 0.5, 0, 0.5], ["Se", "2m", 0.2348, 0, 0.7571], ["Se", "2n", 0.2259, 0.5, 0.2295]], "relaxed_in": "r²SCAN+rVV10", "starting_structure": "a calculated one from the Alexandria database"}, "values": {"sites": {"Mn": {"Vzz_1e21_V_per_m2": -0.41, "asymmetry": 0.83, "isotope": "55Mn", "quadrupole_coupling_size_MHz": 3.24, "highest_NQR_line_MHz": 0.881}, "In": {"Vzz_1e21_V_per_m2": 1.49, "asymmetry": 0.48, "Vzz_axis": "along a", "isotope": "115In", "quadrupole_coupling_size_MHz": 27.8, "highest_NQR_line_MHz": 4.55}, "Sn1": {"Vzz_1e21_V_per_m2": 1.27, "asymmetry": 0.38}, "Sn2": {"Vzz_1e21_V_per_m2": null}, "Se1": {"Vzz_1e21_V_per_m2": -3.71, "asymmetry": 0.89}, "Se2": {"Vzz_1e21_V_per_m2": -3.54, "asymmetry": 0.68}}}, "ground_state": {"method": "r²SCAN+rVV10", "program": "dft", "energy_above_hull_meV_per_atom": 98, "magnetic_order": "antiferromagnetic"}, "notes_on_the_results": {"notes": ["In 10²¹ V/m², Vzz comes out as +0.32 (asymmetry 0.04) at Sn2. That isn't given as a value, since it changes much with the k-points.", "At In, a coarser mesh of k-points changes the gradient by 9%.", "By Löwdin's projections, In's p orbital along the axis of Vzz holds 0.48 electrons, and the two across it 0.49 each on average. These counts move charge from anions to cations, so they compare only between sites with like neighbours, and to about 0.03 electron. In our tests an imbalance of under 0.2 electron followed the gradient poorly.", "At Mn, Sn1, Se1 and Se2, a coarser mesh of k-points may change the gradient by up to a quarter, or by 0.04 × 10²¹ V/m² where it is small.", "Where the asymmetry is near 1, Vzz's sign and axis say little."]}, "run_times": {"this_property": ["r²SCAN+rVV10 single point with electric field gradients, 2 runs (16 atoms, spin-polarised): 60 s (216 k-points) and 99 s (504 k-points) on 16 vCPUs (AMD EPYC).", "r²SCAN+rVV10 single point (16 atoms, 216 k-points, spin-polarised): 2.7 min on 16 vCPUs (Intel Xeon).", "Together these used 86 vCPU-minutes."]}}